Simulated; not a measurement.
{"formula": "Ca3Sn2S7", "space_group": "Ima2", "property": "band gap", "method": {"name": "HSE06, without phonons or spin–orbit coupling, but for the values that name the coupling", "program": "dft", "known_error": "In our tests on 150 semiconductors to which it gave 1 to 4 eV, HSE06 missed the measured gap by 0.3 eV on average, and was up to about 1 eV too narrow in ionic ones."}, "notes": ["The change that spin–orbit coupling makes to the gap is from HSE06 made self-consistent with it.", "Coordinates of k are in the reciprocal axes of the conventional cell."], "caution": "The crystal's structure or ground state is in some doubt; see the notes after the results.", "structure": {"cell": {"a": 27.494, "b": 6.474, "c": 14.204}, "sites": [["Ca", "4a", 0, 0, 0], ["Ca", "4b", 0.25, 0.0014, 0.2824], ["Ca", "8c", 0.107, 0.4976, 0.2363], ["Ca", "8c", 0.1718, 0.0026, 0.0144], ["Sn", "4a", 0, 0, 0.2422], ["Sn", "4b", 0.25, 0.0796, 0.6006], ["Sn", "8c", 0.1071, 0.5645, 0.9266], ["S", "4b", 0.25, 0.243, 0.4477], ["S", "4b", 0.25, 0.7149, 0.6047], ["S", "8c", 0.04, 0.7522, 0.3455], ["S", "8c", 0.046, 0.2175, 0.1458], ["S", "8c", 0.0955, 0.2052, 0.9134], ["S", "8c", 0.0965, 0.7379, 0.0727], ["S", "8c", 0.1724, 0.7434, 0.8492], ["S", "8c", 0.1831, 0.2477, 0.6776]], "relaxed_in": "r²SCAN+rVV10", "starting_structure": "a calculated one from the Materials Project"}, "values": {"band_gap_eV": 3.14, "gap_type": "direct", "valence_top_at": "Γ", "conduction_bottom_at": "Γ", "least_direct_gap_eV": 3.14, "band_gap_with_spin_orbit_eV": 3.14, "least_direct_gap_with_spin_orbit_eV": 3.14}, "ground_state": {"method": "r²SCAN+rVV10", "program": "dft", "energy_above_hull_meV_per_atom": 55, "band_gap_eV": 2.48, "band_gap_with_spin_orbit_eV": 2.47, "magnetic_order": "none"}, "notes_on_the_results": {"notes": ["The valence bands are as high at a point near k = (0, 0.13, 0), to within 0.01 eV.", "The remaining notes are on the crystal's structure and ground state.", "Learned potentials relaxed some other structures of this formula and put them higher, and DFT didn't calculate them, so one may still be lower."]}, "run_times": {"this_property": ["HSE06 single point with band energies, 2 runs (48 atoms, 9 k-points): 94 s (bands at 2 k-points) and 2.3 min (bands at 7 k-points) on 32 vCPUs (Intel Xeon).", "HSE06+SOC single point with band energies (48 atoms, 9 k-points, bands at 2 k-points): 14 min on 32 vCPUs (Intel Xeon).", "Together these used 9.7 vCPU-hours."]}}